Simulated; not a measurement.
{"film": "amorphous In–Zn oxide (In:Zn = 1:2)", "defect": "one added H", "method": "Plane-wave PAW DFT in VASP 6.6.1, with the potentials In_d, Ga_d_GW, Zn, O and H, at 450 eV, in a periodic amorphous cell of about 72 metal atoms, made self-consistent at the one k-point (¼, ¼, ¼). Each run begins with a rough one in PBEsol, which in a charged cell gives a BRMIX warning, as it starts from neutral atoms. Every run is a single point at a structure that r²SCAN relaxed in our DFT code, in a cell that a learned potential had quenched. A defect's structure is a minimum from a search about one site. It needn't be the lowest there, nor its charge the stable one. The cell has one defect for about 100 O, and a uniform background cancels any charge. Its O are matched to the perfect film's by the least movement, which also names any vacant site, and a distance from the defect is from the nearest of that site and its H. r²SCAN and LAK are meta-GGAs, and HSE06 is a screened hybrid. A quadrupole coupling, as NMR sees it, is C_Q = eQV_zz/h, where V_zz is the largest principal value in size of the electric field gradient at the nucleus, with the atoms at rest and no spin. η is that tensor's asymmetry, from 0 to 1, and near 1 the sign of C_Q means little. Q is 2.85783 for ²H, −25.58 for ¹⁷O, 772 for ¹¹⁵In, 107 for ⁷¹Ga and 122 for ⁶⁷Zn, in mb (Pyykkö, Mol. Phys. 116, 1328, 2018), the last good to 8%. The cores are frozen, so their polarisation is left out. The atoms described are any H, any hydroxyl's O, the nearest metal to any H on metal and, where electrons are trapped, the nearby metal or pair of metals whose spheres gain most s electrons in r²SCAN. Beside an H, those must also match the metals that hold the electrons in our DFT code. If that leaves no O or no metal, the most changed one is added, which is that within 4 Å whose 1s level the defect moves most, up or down. In, Ga and Zn count as bonded to O within 2.65, 2.35 and 2.5 Å, and to H within 2.45, 2.2 and 2.25, and H to O within 1.3.", "film's_making": "The film is modelled by 7 cubic, periodic and stoichiometric cells of 156 atoms, with no surface and no hydrogen of their own. A learned potential cooled each from a melt, at 10 K/ps from 1,900 to 700 K, at no pressure. 1 more of this film's cells was dropped for beginning to crystallise. r²SCAN relaxed the cells to zero pressure, though a cube keeps a shear stress of about 1 GPa, and aged them: it put a vacancy (neutral, and +2) or a proton at each O, or a hydride beside each metal atom, relaxed, undid that and relaxed again, and kept any form that was over 0.04 eV lower with no O–O or metal–metal bond. A wider search can still find lower ones. A sputtered or ALD film isn't made so, and its structure may differ.", "known_errors": "Against PySCF's r²SCAN with all electrons in 11 small molecules, the gradients at In, Ga and Zn were on average 10 to 12% too small with the usual potentials, and 2 to 4% with semicore ones, which free the next s and p shells. With either they were about 4% too small at O, and 3% too large at H. In four cells of amorphous InGaZnO₄, semicore potentials raised In's by 10%, Ga's by 9% and Zn's by 4%. No value here is corrected for that. In five defects' cells with the usual potentials, a cutoff of 600 eV or four k-points moved an element's in r²SCAN by under 1% on average. No larger cell was tried, and no second code has repeated a film.", "lab_check": "Against seven measured couplings of Zn, Ga and O in crystalline oxides and hydroxides, r²SCAN's median miss was 20%, which misses our bar of 15%, LAK's 20% and HSE06's 18%. r²SCAN's were 20 to 26% too small at three Ga, 43% at the one Zn, and up to 17% too large at three O. With semicore potentials, which we tried afterwards, its median miss was 18%. We found none at In or H, or in a film.", "series": "Quadrupole couplings: added H atoms in amorphous In–Zn oxide (In:Zn = 1:2)", "cell": {"name": "cell 6, site 117", "atoms_with_no_defect": "In24 Zn48 O84", "side_Å": 12.61, "film's_density_g/cm³": 6.17}, "charge": "−1", "hydrogen_is": "H on metal", "atoms_within_4_Å_of_the_defect_or_described_below,_by_their_numbers_in_this_cell,_xyz_in_Å": "H 156: 0.00 0.00 0.00; Zn 56: -0.70 1.60 -0.15; In 17: -1.21 -1.20 1.08; In 3: 1.31 -0.15 -1.65; O 103: 1.05 1.93 -1.24; O 84: 1.17 -2.11 -1.06; O 88: -2.28 0.74 1.14; O 79: 0.48 -1.20 2.37; Zn 64: -1.77 -0.51 -2.19; O 117: -2.10 -1.84 -0.72; O 104: -2.03 1.34 -1.58; Zn 36: 1.99 -0.02 2.17; O 149: 1.57 1.80 2.06; O 116: -0.10 -0.76 -3.18; O 92: -0.50 3.22 0.91; In 9: 1.43 -2.94 0.91; Zn 40: -0.13 2.36 2.71; O 120: 2.98 -1.58 1.37; O 73: -0.63 -3.43 1.15; Zn 31: 1.39 3.47 0.05; O 154: -2.29 -1.42 2.94", "about_this_form": ["This form came from a search for H on metal, which usually isn't the lowest at this charge: in r²SCAN a hydroxyl beside a metal–metal bond is often lower.", "The film doesn't go back once this defect is undone, so its changes include a lasting rearrangement."], "nuclei": [{"nucleus": "²H of atom 156", "is": "an H on metal", "neighbours_(and_how_many_O_each_metal_has)": "Zn at 1.75 Å (4 O), In at 2.02 Å (5 O), In at 2.11 Å (4 O); nearest O at 2.53 and 2.64 Å", "C_Q_MHz": {"r²SCAN": -0.036, "LAK": -0.037, "HSE06": -0.037}, "η": {"r²SCAN": 0.36, "LAK": 0.36, "HSE06": 0.34}}, {"nucleus": "¹⁷O of atom 84", "is": "the most changed O within 4 Å", "neighbours_(and_how_many_O_each_metal_has)": "In at 2.06 Å (4 O), In at 2.15 Å (6 O), In at 2.29 Å (6 O)", "from_the_defect_Å": 2.64, "in_the_perfect_film": "Zn at 2.08 Å (5 O), Zn at 2.13 Å (4 O), In at 2.13 Å (5 O), In at 2.20 Å (6 O)", "moved_from_there_Å": 2.21, "in_the_perfect_film_in_r²SCAN": {"C_Q_MHz": -2.76, "η": 0.29}, "C_Q_MHz": {"r²SCAN": 4.85, "LAK": 4.39, "HSE06": 5.17}, "η": {"r²SCAN": 0.47, "LAK": 0.47, "HSE06": 0.47}}, {"nucleus": "⁶⁷Zn of atom 56", "is": "the nearest metal to an H on metal", "neighbours": "O at 1.94, 1.97, 2.08 and 2.22 Å; H at 1.75 Å; nearest metal Zn at 2.81 Å", "from_the_defect_Å": 1.75, "in_the_perfect_film": "O at 1.98, 2.01, 2.08, 2.08 and 2.21 Å; nearest metal Zn at 2.77 Å", "moved_from_there_Å": 0.14, "in_the_perfect_film_in_r²SCAN": {"C_Q_MHz": 12.3, "η": 0.78}, "C_Q_MHz": {"r²SCAN": -13.8, "LAK": -14.1, "HSE06": -14.2}, "η": {"r²SCAN": 0.92, "LAK": 0.91, "HSE06": 0.89}}], "other_atoms_within_4_Å": {"columns": "the atom (and its neighbours), its distance from the defect in Å, C_Q in MHz in the perfect film in r²SCAN, the same here in r²SCAN, LAK and HSE06, and η here in r²SCAN", "rows": ["In 17 (5 O and 1 H, was 6 O) 2.02 -135 -182 -181 -193 0.15", "In 3 (4 O and 1 H, was 5 O) 2.11 254 -262 -259 -280 0.83", "O 103 (InZn3) 2.53 -3.17 -3.02 -2.86 -3.18 0.85", "O 88 (In2Zn2) 2.66 2.75 2.54 2.35 2.74 0.85", "O 79 (In3Zn) 2.70 -2.18 2.92 2.71 3.11 0.80", "Zn 64 (4 O) 2.87 -4.8 5.8 5.8 5.9 0.31", "O 117 (In2Zn2) 2.89 0.78 -1.07 -0.95 -1.19 0.24", "O 104 (InZn3) 2.90 -2.21 1.99 1.90 2.03 0.94", "Zn 36 (4 O) 2.95 -26.4 25.5 25.9 -26.6 0.98", "O 149 (Zn3) 3.15 4.95 3.94 3.71 4.05 0.34", "O 116 (In2Zn2) 3.27 1.82 1.68 1.64 1.73 0.23", "O 92 (InZn3) 3.38 -3.28 -2.98 -2.76 -3.22 0.64", "In 9 (6 O, was 5 O) 3.39 293 -136 -134 -143 0.59", "Zn 40 (4 O) 3.60 29.7 28.1 28.6 28.5 0.66", "O 120 (InZn3) 3.64 2.19 -2.19 -2.09 2.27 0.94", "O 73 (In4) 3.67 2.08 1.21 1.09 1.33 0.90", "Zn 31 (5 O, was 4 O) 3.74 -18.7 -13.5 -13.9 -14.0 0.70", "O 154 (In3Zn) 3.99 -2.77 -2.66 -2.50 -2.79 0.91"]}, "run_times": ["r²SCAN ground state, with core levels and field gradients, in VASP, 2 runs (156 to 157 atoms): 397 to 538 s each on 16 vCPUs (AMD EPYC, Intel Xeon).", "LAK ground state, with core levels and field gradients, in VASP (157 atoms): 567 s on 16 vCPUs (Intel Xeon).", "HSE06 ground state, with core levels and field gradients, in VASP (157 atoms): 2,077 s on 16 vCPUs (Intel Xeon)."]}